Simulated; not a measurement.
{"formula": "Y2RhPtAl4", "space_group": "Amm2", "property": "optical response and colour of a metal", "method": {"name": "r²SCAN", "program": "dft", "known_error": "In our tests on 21 metals, its reflectance near 633 nm missed the measured one by 4 percentage points in the median, but by 19 to 28 in copper, TiN and AuAl₂, and in an earlier test by 38 in VN."}, "notes": ["The spectrum is that of independent particles, without local fields or spin–orbit coupling. The free electrons' damping isn't calculated, but taken as 0.1 eV. The transitions between bands are smeared by 0.1 eV, and their lifetimes, which would smooth peaks and dips, are left out.", "A reflectance is a flat surface's at normal incidence, and the colour is that of its mirror reflection in daylight. They and ε are means over polarisations. The film is free-standing and has that mean ε, and the sunlight is AM1.5G. The sphere is far smaller than the wavelength, and a value for a range is a mean over photon energy.", "The lowest plasmon is taken as the first energy at which ε₁ rises through zero with an ε₂ under 2, or under 5 if that zero is sharp. The strongest peak of energy loss can lie far higher. Over 8 eV ε₁ often grazes zero, so the plasmon can be many eV wide, and another zero could have counted. Its energy hasn't been tested against measurement."], "values": {"unscreened_plasma_energy_of_free_electrons_eV": 3.93, "least_unscreened_plasma_energy_over_polarisations_eV": 3.18, "polarisation_of_plasmon_and_onset": "along b", "lowest_plasmon_eV": 15.22, "interband_onset_eV": null, "reflectance_percent": {"450 nm": 48, "550 nm": 54, "633 nm": 57, "650 nm": 58}, "permittivity_at_633_nm": {"ε1": -2.8, "ε2": 19}, "interband_ε2": {"0.5 eV": 48, "0.75 eV": 35, "1 eV": 24, "1.25 eV": 16, "1.5 eV": 20, "2 eV": 18, "3 eV": 11, "5 eV": 8.5}, "plasmonic_quality_−ε1/ε2_at_633_nm": 0.15, "colour_CIELAB": {"L*": 78, "a*": 0, "b*": 5, "C*": 5}, "sunlight_absorbed_by_an_opaque_piece_percent": 44, "daylight_through_a_10_nm_film_percent": 27, "width_of_hyperbolic_range_eV": 0.0, "absorption_of_a_small_sphere_in_water_um2_per_um3": {"400 to 700 nm": 19, "700 to 1350 nm": 6.0}, "mean_interband_ε2_from_800_to_2500_nm": 26}, "structure": {"cell": {"a": 7.041, "b": 4.191, "c": 10.31}, "sites": [["Y", "2a", 0, 0, 0], ["Y", "2b", 0.5, 0, 0.1294], ["Rh", "2a", 0, 0, 0.276], ["Pt", "2b", 0.5, 0, 0.8491], ["Al", "4c", 0.1932, 0, 0.7179], ["Al", "4c", 0.3028, 0, 0.4089]], "relaxed_in": "r²SCAN", "starting_structure": "a calculated one from the Open Quantum Materials Database"}, "ground_state": {"method": "r²SCAN", "program": "dft", "energy_above_hull_meV_per_atom": 25, "magnetic_order": "none"}, "notes_on_the_results": {"notes": ["The free electrons' plasma energy is 3.93 eV (3.2 along a, 4.7 along b and 3.7 along c). The plasmon is given for light polarised along b, where the crystal conducts best. That polarisation's ε₁ first rises through zero at 3.17 eV, but with an ε₂ of 6.5 that is too damped to count as a plasmon. The lowest zero that is sharp, or has little loss, is the plasmon at 15.22 eV.", "Up to 8 eV, the mean ε₂ of the transitions between bands has local peaks of 25 at 1.7 eV and 8.9 at 4.9 eV. For light polarised along b, the ε₂ of the transitions between bands is already over 1 at 0.3 eV, the lowest energy that is looked at, so no onset is given. A clear window, in which it stays under 1 just above the plasmon, is looked for only where the plasmon lies under 5 eV.", "At 633 nm, by axis, ε is −3.1 + 20i along a, −6.8 + 17i along b and 1.4 + 21i along c. Depending on the polarisation, it reflects 57% along a, 60% along b and 53% along c, a contrast of 7 points.", "The absorption of a small sphere of it in water has no strong, clear peak between 0.5 and 5 eV, but rises to 55 μm² per μm³ by 5 eV. The sphere's plasmon needs ε₁ near −3.5 and a small ε₂.", "From 4.76 eV to 6.31 eV, ε₁ is negative for one polarisation and positive for another, and that is the widest of several such stretches. But to count as hyperbolic it has to be larger in size than ε₂ in both, and no such range is 0.05 eV wide. Within that stretch it comes nearest at 5.92 eV, where ε is −1.4 + 5.6i along a, −2.7 + 7.7i along b and 1.7 + 6.5i along c."]}, "run_times": {"this_property": ["r²SCAN single point with independent-particle optics (8 atoms, 480 k-points, 240-point k-mesh for the optics, 101 bands, k·p interpolation between the k-points): 1.9 min on 4 vCPUs (AMD EPYC)."]}}